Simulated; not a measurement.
{"formula": "SrPd4F12", "space_group": "Im-3", "property": "lattice thermal conductivity", "of": {"temperature_K": 300}, "method": {"name": "harmonic phonons by finite displacements in r²SCAN", "program": "Our DFT code for the forces and phonopy 4.13 for the interpolation, with our own scripts for the force constants and sums", "known_error": "In our tests of r²SCAN, 11 of 136 crystals with a measured structure had an imaginary mode, and in 7 crystals whose lowest mode was at 20i to 73i cm⁻¹, VASP's lay within 9 cm⁻¹ of it."}, "notes": ["Its magnetic state has less symmetry than its space group, as has any distortion that comes with it, which can split modes, and where it makes two kinds of one named point, the softer is listed.", "The electrons are smeared by 0.15 eV, which weakens any anomaly that comes from the Fermi surface.", "The k-points can move a metal's low modes far: in our tests a denser mesh raised one by half in one metal, and made a large imaginary one real in another.", "The spectrum is that of this magnetic state, and weak moments that the real metal lacks could hide an instability.", "The remaining notes are on the crystal's structure and ground state.", "Without a U, r²SCAN can turn an insulating oxide or halide with moments into a metal.", "r²SCAN can give a metal moments that are too large, or that the real one lacks, and can choose the wrong order."], "caution": "Some of these results are doubtful; see the notes after them.", "values": {"conductivity_W_per_m_K": null}, "structure": {"cell": {"a": 8.073}, "sites": [["Sr", "2a", 0, 0, 0], ["Pd", "8c", 0.25, 0.25, 0.25], ["F", "24g", 0, 0.1927, 0.2678]], "relaxed_in": "r²SCAN", "starting_structure": "a calculated one from the Alexandria database"}, "ground_state": {"method": "r²SCAN", "program": "our DFT code", "energy_above_hull_meV_per_atom": 55, "magnetic_order": "antiferromagnetic"}, "notes_on_the_results": {"notes": ["No conductivity was calculated, since the Boltzmann equation needs every phonon to be real.", "The imaginary modes weren't calculated again with more k-points, although too few can make one where the bands are steep.", "There are imaginary modes at 3 of the 5 wavevectors that were calculated. The lowest calculated mode is 507i cm⁻¹ at H. It has 100% of its kinetic energy on F, and moves the atoms mostly across the wavevector. F moves furthest. So in r²SCAN the crystal would distort at 0 K, but that functional can invent such a mode in a magnetic metal. In our test it gave a stable ferromagnet (hcp Co) a mode of about 250i cm⁻¹ in two codes, where PBEsol has a real one at 266 cm⁻¹.", "The remaining notes are on the crystal's structure and ground state.", "In its magnetic order, a distortion strains the crystal by up to 2.8% and shifts atoms by up to 0.08 Å, which is averaged out in the structure that is given."]}, "run_times": {"this_property": ["Our DFT code, r²SCAN single point, 73 runs (spin-polarised): from 30 s (17 atoms, 6×6×6 k-mesh) to 2.0 min (34 atoms, 108 k-points) on 16 vCPUs (AMD EPYC), summing to 1.7 h.", "phonopy, phonon spectrum and thermal properties from given force constants (17 atoms): 2 s on 4 vCPUs (AMD EPYC).", "phonopy, phonon density of states from given force constants (17 atoms): 2 s on 4 vCPUs (AMD EPYC).", "Together these used 28 vCPU-hours."]}}